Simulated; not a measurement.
{"formula": "WS2", "space_group": "P-6m2", "property": "dielectric response", "method": {"name": "r²SCAN perturbation theory for the field, and r²SCAN+rVV10 finite displacements for the vibrations, at 0 K", "program": "dft", "known_error": "In our tests against measurements, in r²SCAN, electronic permittivities over 5, in transition metals' compounds, were typically 16% too high (12 crystals), and static ones under 20 in those compounds were 13% off (10, mostly measured at room temperature)."}, "notes": ["In our tests on crystals that have gaps under 1.5 eV and no Pb or Bi, the electronic permittivity was up to 40% off.", "The indices and the reflectance, at normal incidence, hold well below the gap and above the vibrations, and the polarisability is by Clausius and Mossotti's relation. A single permittivity is a mean over directions, and the single index and the reflectance follow from the mean electronic permittivity. The principal indices are listed lowest first, and the birefringence is their spread.", "Tensors have x along a and y in the plane of a and b, and a Born tensor is that of the atom at its site's listed position, with a row for each direction of the field. An element's sites are numbered in the structure's order.", "The listed frequencies are harmonic, at Γ and transverse, with each degenerate set given once. Stability away from Γ wasn't calculated.", "The values leave out spin–orbit coupling.", "The remaining notes are on the crystal's structure and ground state.", "The gap in r²SCAN+rVV10 is typically 20 to 30% too narrow, by our tests."], "caution": "Some of these results are doubtful; see the notes after them.", "structure": {"cell": {"a": 3.169, "c": 19.319}, "sites": [["W", "1a", 0, 0, 0], ["W", "2h", "1/3", "2/3", 0.3233], ["S", "2g", 0, 0, 0.2424], ["S", "2g", 0, 0, 0.4042], ["S", "2h", "1/3", "2/3", 0.0809]], "relaxed_in": "r²SCAN+rVV10", "starting_structure": "a calculated one from the Alexandria database"}, "values": {"static_permittivity": 10.2, "electronic_permittivity": 10.2, "ionic_permittivity": 0.02, "refractive_index": 3.19, "principal_refractive_indices": [2.191, 3.583, 3.583], "birefringence": 1.391, "reflectance_below_the_gap": 0.273, "electronic_polarisability_Å3_per_formula_unit": 10.1, "static_permittivity_tensor": [[12.9, 0, 0], [0, 12.9, 0], [0, 0, 4.81]], "electronic_permittivity_tensor": [[12.8, 0, 0], [0, 12.8, 0], [0, 0, 4.8]], "born_charges_e": [{"site": "W1", "mean": -0.37, "tensor": [[-0.41, 0, 0], [0, -0.41, 0], [0, 0, -0.29]]}, {"site": "W2", "mean": -0.35, "tensor": [[-0.4, 0, 0], [0, -0.4, 0], [0, 0, -0.25]]}, {"site": "S1", "mean": 0.18, "tensor": [[0.2, 0, 0], [0, 0.2, 0], [0, 0, 0.13]]}, {"site": "S2", "mean": 0.17, "tensor": [[0.2, 0, 0], [0, 0.2, 0], [0, 0, 0.11]]}, {"site": "S3", "mean": 0.19, "tensor": [[0.21, 0, 0], [0, 0.21, 0], [0, 0, 0.14]]}], "infrared_active_frequencies_cm-1": [297, 356, 356, 422, 438, 442], "permittivity_that_each_adds": [0.0, 0.01, 0.0, 0.0, 0.0, 0.0], "other_optical_frequencies_cm-1": [5, 22, 33, 37, 296, 297, 356, 422, 426, 441], "highest_polar_longitudinal_frequency_cm-1": 442}, "measured": ["Measured on WS2 (3R, R3m): electronic permittivity 19 (in the basal plane, 298 K, derived from reflectance at 0.83 um).", "Measured on WS2 (3R, R3m): electronic permittivity 6.8 (along c, from reflectance at 0.83 um, at liquid-nitrogen temperature).", "Measured on WS2 (P63/mmc): highest zone-centre phonon 438 cm⁻¹ (at 300 K, by infrared reflectance, on a pressed pellet).", "Measured on WS2 (P63/mmc): highest zone-centre phonon 438.3 cm⁻¹ (powder, 300 K, infrared reflectance).", "Measured on WS2 (layered, uniaxial, P63/mmc): refractive index 2.44 (at 1550 nm, along c, spectroscopic ellipsometry).", "Measured on WS2 (P63/mmc): size of the birefringence 1.31 (roughly, optically negative, for light of 1,550 nm, by spectroscopic ellipsometry, on exfoliated multilayer flakes)."], "ground_state": {"method": "r²SCAN+rVV10", "program": "dft", "energy_above_hull_meV_per_atom": 8, "magnetic_order": "none"}, "notes_on_the_results": {"notes": ["The lowest optical vibration's kinetic energy is 74% W and 26% S, and the highest one's 75% S and 25% W.", "The lowest frequency is too near zero to tell whether the crystal would distort, since for such a vibration a real one under 20 cm⁻¹ can't be told from an imaginary one.", "In this method a strain lowers the structure's energy, so it is mechanically unstable, and these values are for it undistorted.", "The remaining notes are on the crystal's structure and ground state.", "The crystal lies 8 meV per atom above another structure of this formula, a measured one (COD 9012191) in space group P6_3/mmc."]}, "run_times": {"this_property": ["r²SCAN+rVV10 finite-difference Γ-point phonons with their ground state (9 atoms, 162 k-points): 37 s on 16 vCPUs (AMD EPYC).", "r²SCAN DFPT permittivity and Born charges with their ground state (9 atoms, 162 k-points, further k-points of its own for the field's response): 20 s on 16 vCPUs (AMD EPYC).", "Together these used 15 vCPU-minutes."]}}